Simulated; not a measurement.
{"formula": "AuAlO2", "space_group": "R-3m", "property": "band gap", "method": {"name": "HSE06, without phonons or spin–orbit coupling, but for the values that name the coupling", "program": "dft", "known_error": "In our tests on 150 semiconductors to which it gave 1 to 4 eV, HSE06 missed the measured gap by 0.3 eV on average, and was up to about 1 eV too narrow in ionic ones."}, "notes": ["HSE06's band edges were sought on its k-mesh, at points where the ground state's bands lie at or near their edges, and where its own levels pointed to a narrower gap. So a place that symmetry doesn't fix is usually taken from those bands, and is only rough.", "The change that spin–orbit coupling makes to the gap is from HSE06 made self-consistent with it.", "In our tests on 16 gaps under 4 eV, HSE06 with the coupling was 0.2 eV narrower than measured on average, and it can be 1 eV narrower in an ionic crystal.", "Coordinates of k are in the reciprocal axes of the conventional cell."], "structure": {"cell": {"a": 2.9, "c": 18.336}, "sites": [["Au", "3a", 0, 0, 0], ["Al", "3b", 0, 0, 0.5], ["O", "6c", 0, 0, 0.1153]], "relaxed_in": "r²SCAN", "starting_structure": "a calculated one from the Open Quantum Materials Database"}, "values": {"band_gap_eV": 1.74, "gap_type": "indirect", "valence_top_at": "zone-boundary point k = (0, 0.5, 1)", "conduction_bottom_at": "Γ", "least_direct_gap_eV": 2.71, "least_direct_gap_at": "near k = (0.46, 0, 1.2)", "band_gap_with_spin_orbit_eV": 1.67, "least_direct_gap_with_spin_orbit_eV": 2.42}, "ground_state": {"method": "r²SCAN", "program": "dft", "energy_above_hull_meV_per_atom": 15, "band_gap_eV": 0.94, "band_gap_with_spin_orbit_eV": 0.89, "magnetic_order": "none"}, "run_times": {"this_property": ["HSE06 single point with band energies, 2 runs (4 atoms): 8 s (100 k-points, bands at 1 k-point) and 11 s (432 k-points, bands at 3 k-points) on 16 vCPUs (AMD EPYC).", "HSE06+SOC single point with band energies (4 atoms, 100 k-points, bands at 1 k-point): 7 s on 16 vCPUs (AMD EPYC).", "Together these used 6.9 vCPU-minutes."]}}